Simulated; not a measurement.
{"formula": "LiMgAs", "space_group": "F-43m", "property": "relaxed structure and formation energy", "method": {"name": "r²SCAN", "program": "dft", "known_error": "On compounds other than oxides and halides in our tests, it missed measured formation enthalpies by 0.06 eV per atom and volumes by 1.6% on average. Its competing phases and elements may have used any of our builds. Put on one zero, their energies agreed within 0.13 meV per atom in nine of ten, but about one magnetic run in fifty ended in another state."}, "notes": ["A learned potential took the relaxation's first steps, and DFT finished it. No distortion of lower symmetry was looked for, except any that an order of spins or orbitals brings, so the crystal may be unstable against one.", "The hull is built from a list of measured and predicted phases of these elements, in the same method. Most of those were relaxed by a learned potential and then loosely by DFT, which in a few left the potential's cell as it was.", "The formation energy is relative to bcc Li, hcp Mg and black As (not its usual form).", "The gap in r²SCAN is typically 20 to 30% too narrow, by our tests."], "values": {"formation_energy_eV_per_atom": -0.894, "energy_above_hull_meV_per_atom": 0, "cohesive_energy_eV_per_atom": 2.95, "band_gap_eV": 1.77, "gap_is_direct": false, "least_direct_gap_eV": 2.38, "density_g_per_cm3": 3.01, "volume_Å3_per_atom": 19.52, "magnetic_order": "none", "dimensions_of_bonding": 3, "is_polar": false, "nearest_neighbours_Å": {"Li–As": 2.67, "Mg–As": 2.67}, "neighbours": {"Li": "4 As at 2.67 Å [LiAs₄ tetrahedron]", "Mg": "4 As at 2.67 Å [MgAs₄ tetrahedron]", "As": "4 Mg at 2.67 Å and 4 Li at 2.67 Å [AsMg₄Li₄ cube]"}, "shortest_distances_of_other_pairs_Å": {"Li–Mg": 3.08}, "lowest_mixture_of_other_formulas": [{"formula": "Mg3As2", "space_group": "Ia-3", "share_of_atoms": 0.556, "formation_energy_eV_per_atom": -0.794, "structure_is_from": "the Materials Project"}, {"formula": "Li3As", "space_group": "P6_3/mmc", "share_of_atoms": 0.444, "formation_energy_eV_per_atom": -0.823, "structure_is_from": "the Materials Project"}], "energy_above_that_mixture_meV_per_atom": -88}, "structure": {"cell": {"a": 6.164}, "sites": [["Li", "4a", 0, 0, 0], ["Mg", "4b", 0.5, 0.5, 0.5], ["As", "4c", 0.25, 0.25, 0.25]], "relaxed_in": "r²SCAN", "before_relaxation": {"source": "a calculated one from the Materials Project", "space_group": "F-43m", "cell": {"a": 6.156}, "sites": [["Li", "4a", 0, 0, 0], ["Mg", "4b", 0.5, 0.5, 0.5], ["As", "4c", 0.25, 0.25, 0.25]]}}, "notes_on_the_results": {"notes": ["Through its 4 As, Li shares edges with 6 Mg, and corners with 12 Li (Li–As–Li 109°) and 4 Mg. Through its 4 As, Mg shares edges with 6 Li, and corners with 4 Li and 12 Mg (Mg–As–Mg 109°).", "Learned potentials relaxed some other structures of this formula and put them higher, and DFT didn't calculate them. The nearest are in space groups Pnma and P4/nmm, and are estimated to lie about 95 and 135 meV per atom higher.", "The relaxed crystal is itself among the listed phases, one from the Materials Project, and the Materials Project or the COD lists a sample in its space group.", "No moments survive from a start with parallel spins.", "The band gap is indirect, from Γ to X. The least direct gap lies at Γ."]}, "run_times": {"relaxation_and_ground_state": ["r²SCAN single point, 2 runs (3 atoms): 2 s (9×9×9 k-mesh) and 4 s (6×6×6 k-mesh, spin-polarised) on 4 vCPUs (AMD EPYC).", "r²SCAN relaxation (3 atoms, 6×6×6 k-mesh, 4 steps): 3 s on 4 vCPUs (Intel Xeon 6975P-C).", "r²SCAN single point with band energies, 2 runs (3 atoms, 6×6×6 k-mesh): 5 s (bands at 46 k-points) and 5 s (bands at 6 k-points) on 4 vCPUs (Intel Xeon).", "Together these used 76 vCPU-seconds."]}}